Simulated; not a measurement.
{"formula": "LaY2Mg3", "space_group": "P4/mmm", "property": "orbital make-up of the electronic states", "method": {"name": "r²SCAN, with Löwdin's projections of the states", "program": "our DFT code", "known_error": "In our tests on 61 crystals, our DFT code and VASP agreed within 0.05 eV on a centre and 1 point on a share nine times in ten, but another choice of orbitals often changes a share by 10 to 60% of itself, and typically moves a centre by 0.1 eV, or by 0.3 for an early metal's d and 0.7 for a metal's p."}, "notes": ["Our DFT code projects the states on free atoms' orbitals, made orthogonal by Löwdin's method, and our own script averages over energy, so counts and shares are approximate.", "A shell's centre is the mean energy of the middle 80% of its filled states, over all its element's atoms, and its marks are the means around their 10% and 90% points. Its count includes its share of the bonds, so a formally empty shell has one too.", "Energies are from the Fermi level, and states are counted down to −12 eV, or −17 for La 5d and Y 4d. A shell may have gaps between its marks, so its centre is a mean and needn't be a level. Weight in a distant band can pull a mark far out, and the centre too.", "Densities of states are of both spins, and are converged to about 5%, except beside narrow peaks and in dips. Those at the Fermi level are averaged over about 0.1 eV, so beside a steep edge they take in its tail.", "The rest of the states lies in shells that aren't named, such as most elements' outer s, or in no orbital, as between the atoms. Most metals' empty p shells aren't projected on, so their neighbours' counts and shares take in part of that weight.", "The d shells of La and Y are wide enough to take in part of the neighbours' states, so their weight in the filled states and at the Fermi level can be too high.", "The f shell of La is empty in the free atom, so its count is mixed in from other states, and its weight in the filled states and at the Fermi level depends much on the projection."], "caution": "The crystal's structure or ground state is in some doubt; see the notes after the results.", "structure": {"cell": {"a": 3.822, "c": 11.899}, "sites": [["La", "1a", 0, 0, 0], ["Y", "2g", 0, 0, 0.3395], ["Mg", "1d", 0.5, 0.5, 0.5], ["Mg", "2h", 0.5, 0.5, 0.1813]], "relaxed_in": "r²SCAN", "starting_structure": "a calculated one from the Alexandria database"}, "values": {"filled_shells": {"La 5d": {"electrons_per_atom": 2.8, "centre_eV": -1.08, "lower_mark_eV": -2.7, "upper_mark_eV": -0.2}, "La 4f": {"electrons_per_atom": 0.1, "centre_eV": -0.6, "lower_mark_eV": -1.7, "upper_mark_eV": -0.1}, "Y 4d": {"electrons_per_atom": 2.4, "centre_eV": -1.07, "lower_mark_eV": -2.7, "upper_mark_eV": -0.1}}, "states_at_the_fermi_level_per_eV_per_atom": 1.27, "mean_states_per_eV_per_atom_in_ranges_from_the_fermi_level": {"−1.5 to 0 eV": 0.88, "−0.3 to 0 eV": 1.13, "0 to 0.3 eV": 1.0, "0 to 1.5 eV": 0.88}, "shares_at_the_fermi_level_percent": {"Y 4d": 46, "La 5d": 24, "La 4f": 2, "the rest": 28}, "states_at_the_fermi_level_per_eV_per_atom_of_its_element": {"La 5d": 1.85, "La 4f": 0.18, "Y 4d": 1.75}}, "ground_state": {"method": "r²SCAN", "program": "our DFT code", "energy_above_hull_meV_per_atom": 9, "magnetic_order": "ferrimagnetic", "kind_of_order_is_decided_in_this_method": false}, "notes_on_the_results": {"notes": ["Within 1.5 eV of the Fermi level the density of states, per eV and atom and averaged over about 0.1 eV, is highest (1.29) at the upper end of that range. Within 1.5 eV of the Fermi level it is lowest (0.39) at +0.75 eV.", "The remaining notes are on the crystal's structure and ground state.", "The magnetic order is undecided, since the lowest states are too close to rank with confidence. DFT often gives a metal weak moments that the real one lacks, so this one's may not be real."]}, "run_times": {"this_property": ["Our DFT code, r²SCAN single point with density of states, 2 runs (6 atoms, 1,734-point k-mesh for the density of states, spin-polarised): 21 s (243 k-points) and 41 s (980 k-points) on 16 vCPUs (AMD EPYC)."]}}